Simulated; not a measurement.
{"title": "On BaF₂(111), one Ba atom takes 1 NMe₂ in exchange for the surface's halide", "sort": "ligand exchange", "process": "A model of a step in thermal atomic layer etching. Materials and reagents are varied systematically, so this pair needn't be a known or workable etch.", "surface": "BaF₂(111). The reacting atom is one of the top Ba atoms, chosen for its low coordination. It starts with 7 F as neighbours, of which no F is terminal.", "notation": "Each energy is that of its equation's right side less the left, so it's negative where energy is released. What isn't in square brackets is a gas. NMe₂ is dimethylamide.", "series": [{"series": "On fluorides and fluorinated surfaces, a metal atom takes 1 NMe₂ in exchange for the surface's halide", "what_changes": "the surface", "here": "BaF₂(111)"}, {"series": "On the (111) face of a fluorite difluoride, a metal atom takes 1 NMe₂ in exchange for the surface's halide", "what_changes": "the compound", "here": "BaF₂"}, {"series": "On BaF₂(111), one Ba atom takes 1 of an anionic ligand in exchange for the surface's halide", "what_changes": "the ligand", "here": "NMe₂"}, {"series": "On BaF₂(111), one Ba atom takes one NMe₂ after another", "what_changes": "their number", "here": 1}], "method": {"slab": "The slab was cut from the crystal, at r²SCAN+rVV10's lattice, as a stoichiometric and nonpolar one whose ending the learned potential PET-MAD chose. Both its sides were relaxed in r²SCAN+rVV10 before its lowest atoms were held. For this record DFT relaxed all but the 18 held atoms of the slab's 81 (Ba₂₇F₅₄), in a periodic cell of 13.07 by 13.07 Å at 60° (1.48 nm²) that is 27.5 Å high.", "dft": "Plane-wave PAW DFT in our DFT code, with a cutoff of 570 eV (around which the plane waves fade out), the Γ point alone, Gaussian smearing of 0.02 eV and a dipole correction. Each gas is one molecule in a box, at the same cutoff. Structures were converged on r²SCAN+rVV10's own forces, to 0.03 eV/Å unless a doubt says otherwise, by our optimiser, in which a learned potential only chooses the next point. Each energy is then a single point with a search for lower electronic states, magnetic ones included. The values in HSE06-D3(BJ), rev-vdW-DF2, RPBE and ωB97M-V are such single points on r²SCAN+rVV10's structures, and not those methods' own minima or saddles. RPBE has no dispersion term, so can put a state that dispersion binds, as it does a large adsorbed molecule, far too high.", "search": "Each changed surface was searched with the potential PET-MAD-S 1.6, learned from r²SCAN without spin, with D3(BJ) added, in 144 to 480 relaxations from random starts, short hot dynamics, ligands placed anew and hops of anions. Only forms in which every ligand is whole and bonded to the reacting atom, and no other metal atom has moved by over 1.6 Å, were counted. Those counts include a deeper search, from new starts and with more moves of anions, for the surface without its Ba atom and 2 F. The vacancy was also searched without the limit on moves, which gained 0.1 eV at most. Molecules' shapes and spins were searched with the learned potential OrbMol-v2. DFT relaxed the lowest one or few of each, and its own lowest is given. A lower form may exist.", "crystal": "The bulk crystal is BaF₂ in the space group Fm-3m, relaxed in r²SCAN+rVV10, with a 6×6×6 mesh of k-points."}, "known_errors": ["This sort missed our check against the temperatures at which chlorosilanes and TiCl₄ begin to etch fluoride powders, which tests only an order. Over 17 cases, the energy of an atom's whole removal from one flat face in r²SCAN+rVV10 put 28 of 38 like pairs (74%) in the measured order, where the mark was 75% and chance gives 50%. Those cases rest on seven slabs, and no other ligand or sort of surface was tested.", "A search with twice the effort and another seed led DFT to a form of one of the changed surfaces over 0.1 eV lower in 11 of 46 repeated cases (by up to 1.33 eV). Those repeats were made without any deeper search. On halides, slabs with 1.5 to 2.1 times the atoms changed 12 cases' energies by 0.076 eV on average (2.1% of their mean size), and by at most 0.22. VASP, on the same structures and where it found the same total moments, changed 26 cases' energies by 0.035 eV on average (1.3% of their mean size), and by at most 0.18. A finer k-mesh changed 24 cases' energies by 0.007 eV on average (0.2% of their mean size), and by at most 0.08.", "With two or more ligands on the atom, one search alone can miss a far lower form. ", "Molecules and crystals passed our check of the changes between like cases, against measured or tabulated enthalpies, which include the vibrations that these energies lack. r²SCAN+rVV10's mean errors, with their shares of the enthalpies' mean size, were 0.17 eV (5%) for 19 sublimations of halides, 0.10 eV (9%) for 13 gaseous dimers and adducts, 0.31 eV (33%) for 9 gas reactions that each exchange two to four F for Cl (half of it from InF₃ alone) and 0.33 eV (35%) for 4 reactions that form gaseous acetylacetonates. In the first two groups its values mostly lie above the enthalpies. On r²SCAN+rVV10's structures the four shares were 4, 8, 50 and 52% in HSE06-D3(BJ); 11, 10, 39 and 46% in rev-vdW-DF2; 43, 42, 41 and 53% in RPBE; 4, 5, 35 and 24% in ωB97M-V.", "Energies are electronic ones, extrapolated to no smearing, with no zero-point, thermal or entropy terms and no spin–orbit coupling. They hold for this slab and coverage, and the slab's size wasn't varied for this case.", "These are differences between minima. No barrier was calculated, nor any decomposition of the ligands, and each gas is the one written molecule, though some would condense or form larger ones."], "values": [{"quantity": "energy to take up the last ligand from its acid", "definition": "[the starting surface] + HNMe₂ → [the surface with 1 NMe₂ on its Ba atom and 1 F fewer] + HF", "eV": {"r²SCAN+rVV10": 2.22, "HSE06-D3(BJ)": 2.09, "rev-vdW-DF2": 2.2, "RPBE": 2.6, "ωB97M-V": 2.22}, "agreement": "The 4 methods with dispersion agree on the sign, and span 0.13 eV, or 6% of r²SCAN+rVV10's value. RPBE, without dispersion, has the same sign as r²SCAN+rVV10."}, {"quantity": "energy for the atom to leave with its ligands", "definition": "[the surface with 1 NMe₂ on its Ba atom and 1 F fewer] → [the surface without its Ba atom and 2 F] + BaF(NMe₂)", "eV": {"r²SCAN+rVV10": 5.47, "HSE06-D3(BJ)": 5.42, "rev-vdW-DF2": 4.95, "RPBE": 3.4, "ωB97M-V": 5.7}, "agreement": "The 4 methods with dispersion agree on the sign, and span 0.75 eV, or 14% of r²SCAN+rVV10's value. RPBE, without dispersion, has the same sign as r²SCAN+rVV10."}, {"quantity": "energy for the atom to leave as its plain halide", "definition": "[the starting surface] → [the surface without its Ba atom and 2 F] + BaF₂", "eV": {"r²SCAN+rVV10": 5.99, "HSE06-D3(BJ)": 5.87, "rev-vdW-DF2": 5.5, "RPBE": 4.29, "ωB97M-V": 6.19}, "agreement": "The 4 methods with dispersion agree on the sign, and span 0.69 eV, or 12% of r²SCAN+rVV10's value. RPBE, without dispersion, has the same sign as r²SCAN+rVV10."}, {"quantity": "energy of the whole removal from this site", "definition": "[the starting surface] + HNMe₂ → [the surface without its Ba atom and 2 F] + BaF(NMe₂) + HF", "eV": {"r²SCAN+rVV10": 7.69, "HSE06-D3(BJ)": 7.5, "rev-vdW-DF2": 7.14, "RPBE": 6.0, "ωB97M-V": 7.92}, "agreement": "The 4 methods with dispersion agree on the sign, and span 0.78 eV, or 10% of r²SCAN+rVV10's value. RPBE, without dispersion, has the same sign as r²SCAN+rVV10."}, {"quantity": "energy of the whole removal from the bulk crystal", "definition": "[one Ba atom's share of the bulk crystal] + HNMe₂ → BaF(NMe₂) + HF", "eV": {"r²SCAN+rVV10": 5.74, "HSE06-D3(BJ)": 5.66, "rev-vdW-DF2": 5.33, "RPBE": 4.48, "ωB97M-V": 5.87}, "agreement": "The 4 methods with dispersion agree on the sign, and span 0.54 eV, or 9% of r²SCAN+rVV10's value. RPBE, without dispersion, has the same sign as r²SCAN+rVV10."}, {"quantity": "energy to take up the last ligand from another reagent", "definition": "[the starting surface] + Ga(NMe₂)₃ → [the surface with 1 NMe₂ on its Ba atom and 1 F fewer] + GaF(NMe₂)₂", "eV": {"r²SCAN+rVV10": 1.49, "HSE06-D3(BJ)": 1.41, "rev-vdW-DF2": 1.5, "RPBE": 1.68, "ωB97M-V": 1.52}, "agreement": "The 4 methods with dispersion agree on the sign, and span 0.11 eV, or 7% of r²SCAN+rVV10's value. RPBE, without dispersion, has the same sign as r²SCAN+rVV10."}, {"quantity": "energy of the whole removal from this site by that reagent", "definition": "[the starting surface] + Ga(NMe₂)₃ → [the surface without its Ba atom and 2 F] + BaF(NMe₂) + GaF(NMe₂)₂", "eV": {"r²SCAN+rVV10": 6.95, "HSE06-D3(BJ)": 6.82, "rev-vdW-DF2": 6.45, "RPBE": 5.08, "ωB97M-V": 7.22}, "agreement": "The 4 methods with dispersion agree on the sign, and span 0.77 eV, or 11% of r²SCAN+rVV10's value. RPBE, without dispersion, has the same sign as r²SCAN+rVV10."}], "notes": ["With 1 NMe₂, a ligand is mainly bonded to a neighbouring Ba atom."], "states": {"about": "All of these are r²SCAN+rVV10's, unless a key names another method. An atom's number is its place in the cell, and a bonded neighbour is any atom within about 1.3 times the sum of the covalent radii. A slab's gap and edges are those of the whole thin slab at its k-points, surface states and underside included, so they aren't the material's own. Where a molecule has no bound empty level, its LUMO is a state of its box. The dipole is the whole cell's, and is positive where its positive end is on top. Numbers differ from state to state. Positions are those of the reacting atom, its ligands and their bonded neighbours, or of the atoms around a vacancy, with the vacuum along +z.", "each": [{"state": "the starting surface", "formula": "Ba₂₇F₅₄", "bonded_neighbours_Å": {"Ba26": "F46 2.64, F64 2.64, F66 2.64, F72 2.64, F37 2.67, F51 2.67, F59 2.68"}, "bonds_that_tie_it_to_the_surface_Å": {"Ba26": [2.64, 2.64, 2.64, 2.64, 2.67, 2.67, 2.68]}, "bader_charges_e": {"Ba26": 1.72}, "gap_eV": {"r²SCAN+rVV10": 6.94, "HSE06-D3(BJ)": 7.97}, "band_edges_from_the_vacuum_eV": {"r²SCAN+rVV10": {"highest_filled": -7.68, "lowest_empty": -0.74}, "HSE06-D3(BJ)": {"highest_filled": -8.71, "lowest_empty": -0.74}}, "dipole_e_Å": 0.0, "positions_Å": "Ba26 4.36 7.55 13.90; F37 2.18 8.80 12.99; F46 4.36 7.55 11.26; F51 6.54 8.80 12.99; F59 4.36 5.03 12.99; F64 4.36 10.06 14.69; F66 2.18 6.29 14.70; F72 6.53 6.29 14.69"}, {"state": "the surface with 1 NMe₂ on its Ba atom and 1 F fewer", "formula": "Ba₂₇C₂H₆NF₅₃", "other_starts_relaxed_by_dft_lie_higher_by_eV": [0.0, 0.0, 0.0], "bonded_neighbours_Å": {"Ba26": "F65 2.61, F59 2.63, F71 2.63, F46 2.64, F37 2.64, F51 2.67, H84 2.75, C82 3.10, N81 3.22"}, "bonds_that_tie_it_to_the_surface_Å": {"Ba26": [2.61, 2.63, 2.63, 2.64, 2.64, 2.67]}, "ligands'_bonds_to_metal_atoms_Å": ["NMe₂: N81–Ba24 3.05, N81–Ba26 3.22, N81–Ba27 2.78, C82–Ba26 3.10, C83–Ba24 3.13, H89–Ba24 2.67"], "rise_from_its_starting_place_Å": 0.0, "bader_charges_e": {"Ba26": 1.69, "N81": -1.21, "sum over the ligands": -0.8}, "gap_eV": {"r²SCAN+rVV10": 3.09, "HSE06-D3(BJ)": 3.71}, "band_edges_from_the_vacuum_eV": {"r²SCAN+rVV10": {"highest_filled": -3.99, "lowest_empty": -0.9}, "HSE06-D3(BJ)": {"highest_filled": -4.6, "lowest_empty": -0.9}}, "dipole_e_Å": -0.15, "positions_Å": "Ba24 2.17 11.31 13.89; Ba26 4.33 7.51 13.90; Ba27 6.57 11.36 13.92; F37 2.22 8.81 13.00; F46 4.35 7.54 11.26; F51 6.46 8.83 13.01; F59 4.35 5.04 12.99; F65 2.16 6.29 14.69; F71 6.53 6.28 14.66; N81 4.55 10.29 15.50; C82 5.34 9.31 16.21; C83 3.87 11.08 16.51; H84 6.08 8.83 15.55; H85 4.77 8.49 16.69; H86 5.94 9.75 17.04; H87 4.54 11.40 17.33; H88 3.02 10.56 17.01; H89 3.47 12.02 16.11"}, {"state": "HNMe₂", "formula": "C₂H₇N", "bonded_neighbours_Å": {"H1": "N2 1.01"}, "bader_charges_e": {"H1": 0.34, "N2": -1.03}}, {"state": "HF", "formula": "HF", "bonded_neighbours_Å": {"H1": "F2 0.92"}, "bader_charges_e": {"H1": 0.72, "F2": -0.72}}, {"state": "the surface without its Ba atom and 2 F", "formula": "Ba₂₆F₅₂", "other_starts_relaxed_by_dft_lie_higher_by_eV": [0.3, 0.53], "bonded_neighbours_Å": {"F36": "Ba22 2.51, Ba24 2.61, Ba5 2.62", "F50": "Ba20 2.52, Ba26 2.61, Ba12 2.62", "F58": "Ba25 2.57, Ba19 2.57, Ba16 2.67", "F45": "Ba16 2.54, Ba5 2.54, Ba12 2.54", "F62": "Ba24 2.49, Ba26 2.49", "Ba22": "F36 2.51, F52 2.56, F28 2.57, F65 2.59, F43 2.64, F67 2.64", "Ba20": "F50 2.52, F52 2.55, F51 2.57, F64 2.59, F69 2.64, F67 2.64", "Ba25": "F56 2.52, F61 2.56, F58 2.57, F63 2.59, F66 2.63, F43 2.64"}, "gap_eV": {"r²SCAN+rVV10": 5.94, "HSE06-D3(BJ)": 6.9}, "dipole_e_Å": 0.22, "positions_Å": "Ba20 8.79 7.68 13.81; Ba22 13.00 7.68 13.81; Ba25 15.29 3.61 13.82; F36 15.06 8.87 12.99; F45 17.43 7.53 10.93; F50 6.73 8.87 12.99; F58 17.43 4.80 13.03; F62 17.43 10.73 15.13"}, {"state": "BaF(NMe₂)", "formula": "BaC₂H₆NF", "other_starts_relaxed_by_dft_lie_higher_by_eV": [0.0], "bonded_neighbours_Å": {"Ba1": "F2 2.21, N3 2.39, C5 3.23"}, "bader_charges_e": {"Ba1": 1.55, "F2": -0.81, "N3": -1.24}, "homo_lumo_gap_eV": {"r²SCAN+rVV10": 2.63, "HSE06-D3(BJ)": 2.87}, "positions_Å": "Ba1 8.17 10.30 7.63; F2 6.61 10.67 9.15; N3 9.50 8.34 7.97; C4 9.57 7.27 8.93; C5 10.50 8.17 6.95; H6 10.55 7.21 9.44; H7 9.41 6.27 8.47; H8 8.80 7.39 9.70; H9 11.53 8.17 7.35; H10 10.45 8.99 6.21; H11 10.39 7.23 6.38"}, {"state": "BaF₂", "formula": "BaF₂", "bonded_neighbours_Å": {"Ba1": "F3 2.21, F2 2.21"}, "bader_charges_e": {"Ba1": 1.63, "F3": -0.81}}, {"state": "Ga(NMe₂)₃", "formula": "GaC₆H₁₈N₃", "bonded_neighbours_Å": {"Ga1": "N11 1.81, N20 1.81, N2 1.81"}, "bader_charges_e": {"Ga1": 1.65, "N20": -1.27}}, {"state": "GaF(NMe₂)₂", "formula": "GaC₄H₁₂N₂F", "bonded_neighbours_Å": {"Ga1": "F2 1.76, N3 1.79, N12 1.79"}, "bader_charges_e": {"Ga1": 1.75, "F2": -0.75, "N12": -1.28}}]}, "run_times": ["r²SCAN+rVV10 relaxation in our DFT code, with the learned potential PET-MAD choosing the steps, 11 runs (78 to 89 atoms): 27 to 199 s each on 16 vCPUs (AMD EPYC, Intel Xeon).", "r²SCAN+rVV10 single point in our DFT code, with a search for lower electronic states, 11 runs (78 to 89 atoms): 38 to 161 s each on 16 vCPUs (AMD EPYC, Intel Xeon, Intel Xeon Platinum 8488C).", "search for low forms with the learned potential PET-MAD and D3(BJ), 5 runs (78 to 89 atoms): 840 to 1,280 s each on 16 vCPUs (AMD EPYC, Intel Xeon).", "search for low forms with the learned potential PET-MAD and D3(BJ) (81 atoms): 1,353 s on 32 vCPUs (AMD EPYC).", "rev-vdW-DF2 single point in our DFT code, with a search for lower electronic states, 4 runs (78 to 89 atoms): 28 to 63 s each on 16 vCPUs (AMD EPYC).", "RPBE single point in our DFT code, with a search for lower electronic states, 4 runs (78 to 89 atoms): 19 to 34 s each on 16 vCPUs (AMD EPYC).", "HSE06-D3(BJ) single point in our DFT code, with a search for lower electronic states, 2 runs (78 to 81 atoms): 11 to 14 s each on one H200.", "ωB97M-V single point in our DFT code, with a search for lower electronic states, 3 runs (78 to 81 atoms): 24 to 29 s each on one H200.", "HSE06-D3(BJ) single point in our DFT code, with a search for lower electronic states, 2 runs (78 to 89 atoms): 15 to 16 s each on one H100.", "ωB97M-V single point in our DFT code, with a search for lower electronic states (89 atoms): 35 s on one H100.", "search for a molecule's low forms with the learned potential OrbMol-v2, 6 runs (2 to 28 atoms): 9 to 105 s each on 8 vCPUs (AMD EPYC, Intel Xeon).", "r²SCAN+rVV10 relaxation of a molecule in our DFT code, with the learned potential OrbMol-v2 choosing the steps, 7 runs (2 to 28 atoms): 12 to 39 s each on 16 vCPUs (AMD EPYC, Intel Xeon).", "r²SCAN+rVV10 single point of a molecule in our DFT code, with a search for lower electronic states, 5 runs (2 to 11 atoms): 32 to 72 s each on 8 vCPUs (AMD EPYC).", "rev-vdW-DF2 single point of a molecule in our DFT code, with a search for lower electronic states, 4 runs (2 to 11 atoms): 18 to 43 s each on 8 vCPUs (AMD EPYC).", "RPBE single point of a molecule in our DFT code, with a search for lower electronic states, 4 runs (2 to 11 atoms): 9 to 28 s each on 8 vCPUs (AMD EPYC).", "HSE06-D3(BJ) single point of a molecule in our DFT code, with a search for lower electronic states, 3 runs (2 to 10 atoms): 19 to 29 s each on 8 vCPUs (AMD EPYC).", "ωB97M-V single point of a molecule in our DFT code, with a search for lower electronic states, 3 runs (2 to 10 atoms): 58 to 83 s each on 8 vCPUs (AMD EPYC).", "HSE06-D3(BJ) single point of a molecule in our DFT code, with a search for lower electronic states (11 atoms): 14 s on one H100.", "ωB97M-V single point of a molecule in our DFT code, with a search for lower electronic states (11 atoms): 19 s on one H100.", "r²SCAN+rVV10 single point of a molecule in our DFT code, with a search for lower electronic states, 2 runs (20 to 28 atoms): 36 to 44 s each on 16 vCPUs (AMD EPYC).", "rev-vdW-DF2 single point of a molecule in our DFT code, with a search for lower electronic states, 2 runs (20 to 28 atoms): 24 s each on 16 vCPUs (AMD EPYC).", "RPBE single point of a molecule in our DFT code, with a search for lower electronic states, 2 runs (20 to 28 atoms): 15 to 16 s each on 16 vCPUs (AMD EPYC).", "HSE06-D3(BJ) single point of a molecule in our DFT code, with a search for lower electronic states, 2 runs (20 to 28 atoms): 13 to 15 s each on one H200.", "ωB97M-V single point of a molecule in our DFT code, with a search for lower electronic states, 2 runs (20 to 28 atoms): 17 to 29 s each on one H200.", "r²SCAN+rVV10 single point of the bulk crystal in our DFT code, with a search for lower electronic states (3 atoms): 4 s on 16 vCPUs (AMD EPYC).", "rev-vdW-DF2 single point of the bulk crystal in our DFT code, with a search for lower electronic states (3 atoms): 3 s on 16 vCPUs (AMD EPYC).", "RPBE single point of the bulk crystal in our DFT code, with a search for lower electronic states (3 atoms): 4 s on 16 vCPUs (AMD EPYC).", "HSE06-D3(BJ) single point of the bulk crystal in our DFT code, with a search for lower electronic states (3 atoms): 32 s on 16 vCPUs (AMD EPYC).", "ωB97M-V single point of the bulk crystal in our DFT code, with a search for lower electronic states (3 atoms): 19 s on one H200."]}